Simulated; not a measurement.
{"formula": "C29H20CoN2O3P", "space_group": "C2", "property": "effective masses", "method": {"name": "r²SCAN+rVV10 without spin–orbit coupling or phonons, as the bare bands' conductivity masses, averaged over each edge's carriers at 300 K", "program": "The DFT code and BoltzTraP2 26.3.1"}, "notes": ["A carrier's mass is the harmonic mean over directions.", "The distance to the next band is the least at one k-point, among the states within 0.1 eV of the edge.", "A density-of-states mass gives the effective density of states at 300 K, and can lie under the conductivity mass where a band isn't parabolic.", "Values are capped at 50 mₑ. A heavier mass is only rough, and the interpolation's noise can make it far too light.", "Coordinates of k are in the reciprocal axes of the conventional cell.", "The remaining notes are on the crystal's structure and ground state.", "In a crystal of molecules, the gap in r²SCAN+rVV10 was typically 35 to 45% narrower than by G₀W₀ in our tests."], "values": {"electron_mass_mₑ": 17, "electron_masses_by_direction_mₑ": {"along b": 6.0, "at 7° from a": "over 50", "at 7° from the normal to the ab plane": "over 50"}, "electron_density_of_states_mass_mₑ": 12, "effective_density_of_conduction_states_at_300_K_per_cm3": 1e+21, "conduction_bottom_at": "near k = (0, 0.45, 0.01)", "distance_to_the_next_conduction_band_eV": 0.23, "hole_mass_mₑ": "over 50", "hole_masses_by_direction_mₑ": {"along b": 18, "at 7° from the normal to the ab plane": "over 50", "at 7° from a": "over 50"}, "hole_density_of_states_mass_mₑ": 14, "effective_density_of_valence_states_at_300_K_per_cm3": 1.3e+21, "valence_top_at": "zone-boundary point k = (0, 0, 0.5)", "distance_to_the_next_valence_band_eV": 0.12}, "structure": {"cell": {"a": 18.188, "b": 7.065, "c": 12.956, "beta": 134.34}, "sites": [["N", "4c", 0.2237, -0.0073, 0.155], ["H", "4c", 0.048, 0.8056, 0.8097], ["H", "4c", 0.1038, 0.6003, 0.7205], ["H", "4c", 0.1132, 0.0282, 0.5085], ["H", "4c", 0.1044, 0.2743, 0.8035], ["H", "4c", 0.1321, 0.7916, 0.3045], ["H", "4c", 0.1719, 0.3506, 0.0504], ["H", "4c", 0.2014, 0.3678, 0.5986], ["H", "4c", 0.2599, 0.8289, 0.7055], ["H", "4c", 0.2469, 0.0665, 0.9974], ["H", "4c", 0.2572, 0.5766, 0.5103], ["Co", "2a", 0, 0.9846, 0], ["C", "2a", 0, 0.7324, 0], ["C", "4c", 0.0067, 0.7101, 0.2799], ["C", "4c", 0.025, 0.5944, 0.6708], ["C", "4c", 0.0335, 0.1158, 0.1443], ["C", "4c", 0.0453, 0.4677, 0.4425], ["C", "4c", 0.101, 0.1674, 0.6448], ["C", "4c", 0.1081, 0.7024, 0.3447], ["C", "4c", 0.1442, 0.0398, 0.6164], ["C", "4c", 0.1379, 0.1762, 0.7817], ["C", "4c", 0.1378, 0.9853, 0.0949], ["C", "4c", 0.147, 0.4618, 0.5084], ["C", "4c", 0.1781, 0.5803, 0.4593], ["C", "4c", 0.2192, 0.0609, 0.8914], ["C", "4c", 0.2263, 0.9277, 0.7268], ["C", "4c", 0.2359, 0.4395, 0.1357], ["P", "2b", 0, 0.3175, 0.5], ["O", "2a", 0, 0.5706, 0], ["O", "4c", 0.0561, 0.2022, 0.2377]], "relaxed_in": "r²SCAN+rVV10", "starting_structure": "a measured one from the Crystallography Open Database"}, "ground_state": {"method": "r²SCAN+rVV10", "program": "dft", "energy_above_hull_meV_per_atom": 290, "magnetic_order": "none"}, "notes_on_the_results": {"notes": ["Electrons, whose edge lies at a point near k = (0, 0.45, 0.01): 5.98 mₑ along b, 92 at 7° from a and 340 at 7° from the normal to the ab plane, with a harmonic mean of 16.6. Their density-of-states mass, with all bands and valleys, is 11.8 mₑ. At the edge's own wavevector, the next band lies 0.32 eV higher. Among the states within 0.1 eV of the edge, that vertical distance falls to about 0.23 eV.", "Holes, whose edge lies at the zone-boundary point k = (0, 0, 0.5): 17.9 mₑ along b, 400 at 7° from the normal to the ab plane and 680 at 7° from a, with a harmonic mean of 50. Their density-of-states mass, with all bands and valleys, is 14.2 mₑ. At the edge's own wavevector, the next band lies 0.16 eV lower. Among the states within 0.1 eV of the edge, that vertical distance falls to about 0.12 eV.", "The remaining notes are on the crystal's structure and ground state.", "Its volume ends 5% smaller than in the measured structure from which it began. The calculation leaves out thermal and zero-point expansion."], "on_the_method": {"known_error": "We have no test on crystals of molecules or on bands as narrow as its electrons' and holes', whose masses depend strongly on the functional, and whose real carriers often hop as small polarons."}}, "run_times": {"this_property": ["r²SCAN+rVV10 single point with band energies, 5 runs (56 atoms, 24 k-points): from 14 s (bands at 32 k-points) to 1.8 min (bands at 320 k-points) on 16 vCPUs, summing to 4.6 min.", "BoltzTraP2, band interpolation and Boltzmann transport (56 atoms, 6 bands, 92 irreducible k-points): 3 s on 4 vCPUs (AMD EPYC).", "Together these used 74 vCPU-minutes."]}}